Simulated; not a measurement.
{"formula": "C8H7N3O2", "space_group": "P-1", "property": "Bader charges", "method": {"name": "r²SCAN+rVV10, with Bader's analysis of the density", "program": "our DFT code", "known_error": "In our tests on over 100 crystals, our DFT code's and VASP's mean charges of an element differed by 0.01 e in the median, and by about 0.3 e at most, in perchlorates, where our DFT code's match a calculation with all the electrons."}, "notes": ["Sites are numbered by element in the order of the structure's list, and are given only where an element's atoms differ by 0.05 e or more.", "A Bader charge is not an oxidation state: in a salt it's usually smaller, and in an alloy it also counts how the atoms share the space.", "Our own script averages the atoms' charges, and gives any maximum of the density on a bond between two like atoms of a non-metal or metalloid to those atoms.", "The remaining notes are on the crystal's structure and ground state.", "In a crystal of molecules, the gap in r²SCAN+rVV10 was typically 35 to 45% narrower than by G₀W₀ in our tests."], "structure": {"cell": {"a": 5.412, "b": 7.554, "c": 9.686, "alpha": 73.81, "beta": 87.14, "gamma": 78}, "sites": [["C", "2i", 0.0182, 0.2787, 0.4625], ["C", "2i", 0.0188, 0.8423, 0.397], ["C", "2i", 0.0875, 0.4901, 0.7331], ["C", "2i", 0.0658, 0.0787, 0.1323], ["C", "2i", 0.1756, 0.0084, 0.6695], ["C", "2i", 0.2476, 0.8154, 0.3251], ["C", "2i", 0.2702, 0.9361, 0.1901], ["C", "2i", 0.3193, 0.4534, 0.1406], ["H", "2i", 0.0782, 0.1747, 0.0266], ["H", "2i", 0.2219, 0.4593, 0.043], ["H", "2i", 0.3547, 0.9816, 0.6154], ["H", "2i", 0.4038, 0.7029, 0.3735], ["H", "2i", 0.3776, 0.5864, 0.1291], ["H", "2i", 0.445, 0.919, 0.1315], ["H", "2i", 0.4846, 0.3388, 0.1594], ["O", "2i", 0.1764, 0.5787, 0.6005], ["O", "2i", 0.2099, 0.3565, 0.8196], ["N", "2i", 0.1534, 0.8925, 0.7986], ["N", "2i", 0.1527, 0.4157, 0.262], ["N", "2i", 0.2188, 0.2712, 0.384]], "relaxed_in": "r²SCAN+rVV10", "starting_structure": "a measured one from the Crystallography Open Database"}, "values": {"mean_charges_e": {"C": 0.58, "H": 0.1, "O": -1.19, "N": -0.98}, "charges_of_unlike_sites_e": {"C1": 1.16, "C2": 0.01, "C3": 2.08, "C4": 0.53, "C5": 0.6, "C6": -0.03, "C7": -0.02, "C8": 0.3, "H1": 0.1, "H2": 0.07, "H3": 0.1, "H4": 0.1, "H5": 0.08, "H6": 0.1, "H7": 0.13, "O1": -1.13, "O2": -1.25, "N1": -1.3, "N2": -0.89, "N3": -0.75}, "mean_basin_volumes_Å3": {"C": 8.6, "H": 6.1, "O": 15.9, "N": 13.9}}, "ground_state": {"method": "r²SCAN+rVV10", "program": "our DFT code", "energy_above_hull_meV_per_atom": 267, "magnetic_order": "none"}, "notes_on_the_results": {"notes": ["The remaining notes are on the crystal's structure and ground state.", "Its volume ends 8% smaller than in the measured structure from which it began. The calculation leaves out thermal and zero-point expansion."]}, "run_times": {"this_property": ["Our DFT code, r²SCAN+rVV10 single point with Bader charges (40 atoms, 120 k-points): 29 s on 16 vCPUs (AMD EPYC)."]}}